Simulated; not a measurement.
{"formula": "Sc4Pd3Zn2", "space_group": "C2/m", "property": "relaxed structure and formation energy", "method": {"name": "r²SCAN", "program": "dft", "known_error": "On alloys and other crystals with few anions or none in our tests, it missed measured formation enthalpies by 0.05 eV per atom and volumes by 1.5% on average. Its competing phases and elements may have used any of our builds. Put on one zero, their energies agreed within 0.13 meV per atom in nine of ten, but about one magnetic run in fifty ended in another state."}, "notes": ["A learned potential took the relaxation's first steps, and DFT finished it. No distortion of lower symmetry was looked for, except any that an order of spins or orbitals brings, so the crystal may be unstable against one.", "The hull is built from a list of measured and predicted phases of these elements, in the same method. Most of those were relaxed by a learned potential and then loosely by DFT, which in a few left the potential's cell as it was.", "In our tests the cohesive energies of 22 transition metals missed by 0.4 eV per atom on average, and a compound carries its elements' errors in proportion.", "The states at the Fermi level are averaged over about 0.1 eV.", "A label such as Sc1 counts that element's sites, in the structure's order.", "The formation energy is relative to hcp Sc (ferromagnetic in r²SCAN, unlike the real metal; the moments lower that metal by about 40 meV per Sc atom), fcc Pd (ferromagnetic in r²SCAN, unlike the real metal; the moments lower that metal by about 10 meV per Pd atom) and hcp Zn.", "Our list of phases has no other structure of this formula, so none was compared."], "values": {"formation_energy_eV_per_atom": -0.651, "energy_above_hull_meV_per_atom": 93, "cohesive_energy_eV_per_atom": 4.14, "band_gap_eV": 0.0, "states_at_fermi_level_per_eV_per_atom": 0.56, "unenhanced_sommerfeld_coefficient_mJ_per_K2_per_mol_of_atoms": 1.33, "density_g_per_cm3": 6.51, "volume_Å3_per_atom": 17.85, "magnetic_order": "none", "dimensions_of_bonding": 3, "is_polar": false, "nearest_neighbours_Å": {"Pd–Zn": 2.65, "Sc–Pd": 2.65}, "neighbours": {"Sc1": "6 Pd at 2.65 to 3.05 Å, 3 Zn (1 at 2.83 and 2 at 2.84 Å) and 4 Sc (1 at 2.97, 2 at 3.27 and 1 at 3.48 Å)", "Sc2": "4 Pd (1 at 2.71, 2 at 2.80 and 1 at 3.10 Å), 4 Zn (2 at 2.88, 1 at 3.01 and 1 at 3.41 Å) and 6 Sc at 3.20 to 3.48 Å", "Pd1": "8 Sc (2 at 2.72, 4 at 2.80 and 2 at 3.10 Å)", "Pd2": "6 Sc at 2.65 to 3.05 Å, 3 Zn (1 at 2.65 and 2 at 2.77 Å) and 3 Pd (1 at 2.74 and 2 at 3.12 Å) [distorted cuboctahedron]", "Zn": "3 Pd (1 at 2.65 and 2 at 2.77 Å) and 7 Sc (6 at 2.83 to 3.01 and 1 at 3.41 Å)"}, "lowest_mixture_of_other_formulas": [{"formula": "Sc3Pd2Zn", "space_group": "P4/mmm", "share_of_atoms": 0.667, "formation_energy_eV_per_atom": -0.746, "structure_is_from": "OQMD"}, {"formula": "ScPdZn", "space_group": "Cmcm", "share_of_atoms": 0.333, "formation_energy_eV_per_atom": -0.739, "structure_is_from": "the Materials Project"}], "energy_above_that_mixture_meV_per_atom": 93}, "structure": {"cell": {"a": 8.857, "b": 4.47, "c": 8.204, "beta": 98.49}, "sites": [["Sc", "4i", 0.0504, 0, 0.3353], ["Sc", "4i", 0.3505, 0, 0.1048], ["Pd", "2a", 0, 0, 0], ["Pd", "4i", 0.3484, 0, 0.4348], ["Zn", "4i", 0.272, 0, 0.7355]], "relaxed_in": "r²SCAN", "before_relaxation": {"source": "a calculated one from the Alexandria database", "space_group": "C2/m", "cell": {"a": 8.844, "b": 4.479, "c": 8.318, "beta": 98.44}, "sites": [["Sc", "4i", 0.0449, 0, 0.3352], ["Sc", "4i", 0.3494, 0, 0.1057], ["Pd", "2a", 0, 0, 0], ["Pd", "4i", 0.3469, 0, 0.4344], ["Zn", "4i", 0.2807, 0, 0.7418]]}}, "notes_on_the_results": {"notes": ["No lower state came from starting with parallel or opposed spins."]}, "run_times": {"relaxation_and_ground_state": ["The learned potential PET-MAD, first guess at the structure, which DFT may not use (9 atoms): 11 s on 4 vCPUs (AMD EPYC).", "r²SCAN single point, 8 runs (9 atoms): from 13 s (200 k-points, light settings) to 35 s (200 k-points, spin-polarised, light settings) on 4 vCPUs (Intel Xeon), summing to 3.1 min.", "r²SCAN single point, 3 runs: from 11 s (9 atoms, 576 k-points) to 13 s (18 atoms, 100 k-points, spin-polarised, light settings) on 16 vCPUs (AMD EPYC), summing to 35 s.", "r²SCAN relaxation (9 atoms, 288 k-points, 6 steps): 21 s on 16 vCPUs (Intel Xeon).", "r²SCAN single point with band energies (9 atoms, 300 k-points, bands at 368 k-points): 11 s on 16 vCPUs (AMD EPYC).", "Together these used 31 vCPU-minutes."]}}